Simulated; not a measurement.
{"material": "amorphous C₄₆Si₂₃H₁₇N₁₄ at 1.939 g/cm³", "family": "covalent amorphous films", "design": {"base": "C", "second": "H", "second_percent": 17, "third": "N", "third_percent": 14, "fourth": "Si", "fourth_percent": 23, "packing": 70}, "nominal_atomic_percent": {"C": 46.0, "H": 17.0, "N": 14.0, "Si": 23.0}, "method": "One cell of this glass, which learned potentials quenched from the melt and DFT then relaxed. One cell's values scatter about the glass's. Springs hindered gas molecules from forming while it was hot, and where there is Si they also hinder any O from bonding to C or H. The density is an input. So fast a quench leaves far more dangling bonds than a real film has, and the composition may really crystallise or unmix. VASP then calculated the cells in r²SCAN+rVV10 at one k-point, without spin. A cell counts as relaxed if no force is over 0.15 eV/Å. A learned potential proposes how the ions follow a strain or a field, and directions in which it slides are pinned. That can leave one cell's modulus a fifth too high. The moduli are Voigt's averages, an upper bound. Neighbours are counted within 0.4 Å of the sum of their covalent radii but not across four-membered rings, and their means are over the atoms other than hydrogen. The mean bond length averages each kind of bond's median, and leaves out bonds to hydrogen. The formation energy is from the elements' crystals and molecules, whose runs had their own cutoff and k-meshes, with no correction. The electrons' responses are plain r²SCAN's. The spectrum is of independent electrons on a finer mesh, with the empty bands raised by HSE06's shift. The index is at 633 nm, from ε∞ in a finite field, with that spectrum's dispersion. A defect's absorption can pull a cell's index below √ε∞.", "check_against_measurements": {"summary": "Against measurements on deposited films, at their measured densities, this method's mean error, and its root-mean-square error in a change, were: Young's modulus 15% high and 31% (9 cases, and 4 with no value); index 31% high and 76% (10 cases, and 7 with no value); dielectric constant κ 4% low and 23% (13 cases, and 1 with no value). Over amorphous materials of all sorts, they were 1% high and 2% for 50 bond lengths, and 1% high and 13% for 53 coordination numbers. The index did no better than predicting no change. No formation energy or thermal conductivity was compared.", "properties": {"Young's modulus": {"bar": "missed, with an error in a change of 31%, against a bar of 22% and 143% for predicting no change", "least_change_taken_as_resolved": "37%"}, "dielectric constant κ": {"bar": "missed, with an error in a change of 23%, against a bar of 15% and 40% for predicting no change", "least_change_taken_as_resolved": "27%"}, "mean bond length": {"bar": "missed, with an error in a change of 2.7% among films, against a bar of 2% and 22% for predicting no change", "least_change_taken_as_resolved": "4%"}, "mean coordination number": {"bar": "missed, with an error in a change of 13% (15% among films), against a bar of 10% and 69% for predicting no change", "least_change_taken_as_resolved": "17%"}}, "failed": {"refractive index": "an error in a change of 76%, against a bar of 3.5% and 18% for predicting no change"}}, "atoms_in_the_cell": {"C": 53, "H": 20, "N": 16, "Si": 27}, "density_g_per_cm3": 1.939, "youngs_modulus_gpa": 115.027, "mean_coordination": 3.302, "mean_bond_length_angstrom": 1.683, "formation_energy_ev_per_atom": 0.042, "pressure_gpa": -1.118, "bulk_modulus_gpa": 76.053, "shear_modulus_gpa": 46.087, "hse06_gap_between_levels_at_gamma_ev": 0.261, "failures": ["It gave no response to a field. Its gap in r²SCAN is under 0.25 eV, which is too narrow for a finite field."], "structure_from_the_learned_potential": {"cubic_cell_side_angstrom": 11.197, "positions_angstrom": {"C": [[7.201, 2.923, 10.659], [2.107, 8.881, 9.466], [6.818, 0.913, 3.584], [3.069, 8.142, 5.343], [6.808, 4.267, 10.852], [6.846, 3.412, 3.033], [2.145, 0.097, 10.473], [5.988, 11.025, 3.897], [10.497, 5.236, 8.63], [0.781, 6.855, 9.571], [8.133, 0.888, 4.031], [7.393, 1.721, 10.562], [2.092, 10.581, 4.446], [8.002, 5.022, 7.977], [8.285, 6.971, 10.069], [3.982, 3.392, 7.318], [10.175, 10.818, 4.576], [8.777, 10.88, 4.424], [0.901, 7.367, 5.998], [10.887, 9.64, 4.902], [10.751, 7.301, 5.826], [9.321, 5.205, 7.762], [5.01, 3.626, 6.409], [1.162, 9.591, 4.947], [1.495, 2.848, 8.829], [9.683, 6.741, 10.534], [2.776, 3.137, 9.441], [10.752, 1.402, 10.899], [10.748, 6.273, 9.596], [1.711, 8.402, 5.481], [5.25, 8.503, 10.783], [5.9, 4.055, 4.074], [2.405, 10.2, 9.475], [9.202, 1.781, 7.612], [2.819, 4.95, 3.344], [10.091, 8.463, 5.192], [4.496, 0.156, 3.864], [6.627, 9.829, 4.265], [8.839, 2.132, 4.058], [6.302, 1.992, 2.675], [10.857, 0.849, 4.476], [5.524, 6.271, 9.389], [1.449, 3.497, 1.152], [4.919, 3.535, 5.004], [8.031, 9.692, 4.5], [3.9, 9.008, 4.678], [1.16, 8.067, 10.263], [3.943, 3.534, 8.734], [3.461, 10.3, 4.297], [8.694, 8.495, 4.89], [5.199, 7.144, 10.555], [8.277, 3.282, 3.57], [10.225, 2.059, 4.45]], "H": [[7.398, 4.96, 7.081], [9.069, 2.558, 6.866], [7.753, 7.465, 10.88], [10.058, 1.161, 7.35], [5.171, 8.599, 2.437], [2.54, 8.343, 8.624], [3.444, 7.183, 5.68], [6.697, 1.737, 1.681], [8.267, 7.688, 9.238], [9.341, 2.227, 8.595], [3.005, 10.516, 8.624], [10.343, 2.395, 2.079], [1.515, 6.445, 8.877], [3.052, 3.011, 6.893], [8.309, 1.161, 7.644], [5.332, 6.685, 8.399], [4.445, 0.887, 4.694], [1.43, 6.517, 6.42], [7.445, 6.967, 6.614], [5.974, 3.917, 6.808]], "N": [[11.037, 4.563, 3.473], [1.232, 0.784, 2.096], [1.77, 2.53, 4.424], [3.657, 5.911, 3.45], [0.535, 6.34, 1.556], [3.237, 7.413, 1.26], [8.834, 5.625, 4.872], [6.158, 6.973, 4.432], [0.093, 4.244, 6.197], [0.939, 9.224, 1.37], [5.757, 5.893, 1.898], [3.515, 10.327, 1.237], [8.752, 5.501, 1.934], [9.882, 7.899, 0.371], [3.977, 1.865, 0.79], [3.916, 4.726, 0.104]], "Si": [[4.41, 1.747, 2.509], [9.888, 11.065, 10.756], [7.75, 6.946, 5.182], [1.807, 10.683, 1.134], [2.95, 3.278, 0.199], [7.055, 4.791, 1.515], [0.972, 1.478, 9.883], [5.673, 10.192, 10.125], [7.285, 5.557, 9.556], [9.297, 4.79, 3.43], [10.049, 5.588, 6.115], [3.327, 3.206, 3.943], [1.562, 7.633, 0.958], [4.43, 6.193, 0.788], [4.227, 8.822, 1.096], [7.646, 11.156, 10.616], [3.932, 0.337, 11.167], [4.964, 4.556, 9.934], [1.343, 0.926, 3.835], [5.372, 5.703, 3.577], [5.51, 8.493, 4.103], [0.31, 2.082, 1.25], [0.278, 3.392, 4.682], [1.129, 4.849, 2.3], [0.411, 3.999, 7.889], [10.023, 6.36, 1.104], [11.014, 9.087, 11.189]]}}, "structure_relaxed_by_dft": {"cubic_cell_side_angstrom": 11.197, "positions_angstrom": {"C": [[7.143, 2.941, 10.616], [2.09, 8.902, 9.462], [6.828, 0.894, 3.576], [3.079, 8.123, 5.314], [6.762, 4.286, 10.81], [6.817, 3.364, 2.981], [2.135, 0.098, 10.486], [6.002, 11.011, 3.907], [10.517, 5.239, 8.654], [0.788, 6.873, 9.589], [8.14, 0.881, 4.033], [7.333, 1.735, 10.501], [2.104, 10.575, 4.444], [8.015, 4.991, 7.973], [8.298, 6.977, 10.074], [3.915, 3.523, 7.266], [10.181, 10.823, 4.612], [8.783, 10.878, 4.457], [0.921, 7.359, 6.01], [10.896, 9.642, 4.928], [10.771, 7.301, 5.857], [9.344, 5.166, 7.777], [4.844, 3.956, 6.323], [1.174, 9.591, 4.955], [1.503, 2.822, 8.851], [9.687, 6.745, 10.554], [2.807, 3.138, 9.434], [10.704, 1.467, 10.896], [10.757, 6.257, 9.643], [1.728, 8.398, 5.48], [5.27, 8.529, 10.826], [5.959, 4.033, 4.09], [2.392, 10.22, 9.464], [9.145, 1.524, 7.546], [2.852, 4.946, 3.358], [10.103, 8.463, 5.227], [4.501, 0.138, 3.849], [6.637, 9.827, 4.316], [8.838, 2.134, 4.055], [6.313, 1.951, 2.638], [10.863, 0.858, 4.507], [5.536, 6.341, 9.374], [1.441, 3.525, 1.132], [4.918, 3.502, 4.967], [8.042, 9.692, 4.54], [3.908, 8.991, 4.643], [1.144, 8.093, 10.277], [3.902, 3.65, 8.693], [3.47, 10.287, 4.276], [8.707, 8.492, 4.934], [5.217, 7.178, 10.57], [8.25, 3.28, 3.571], [10.23, 2.067, 4.45]], "H": [[7.428, 4.855, 7.07], [8.892, 2.271, 6.793], [7.752, 7.468, 10.884], [10.081, 1.031, 7.269], [5.255, 8.575, 2.42], [2.509, 8.351, 8.616], [3.453, 7.158, 5.652], [6.719, 1.664, 1.654], [8.293, 7.698, 9.237], [9.228, 2.004, 8.522], [2.985, 10.548, 8.607], [10.338, 2.41, 2.118], [1.505, 6.492, 8.862], [3.115, 2.88, 6.886], [8.351, 0.776, 7.586], [5.348, 6.798, 8.398], [4.442, 0.869, 4.682], [1.459, 6.513, 6.436], [7.421, 6.947, 6.674], [5.67, 4.573, 6.674]], "N": [[11.041, 4.563, 3.487], [1.235, 0.803, 2.095], [1.794, 2.525, 4.408], [3.703, 5.892, 3.482], [0.537, 6.353, 1.597], [3.244, 7.431, 1.285], [8.851, 5.63, 4.896], [6.196, 6.982, 4.438], [0.13, 4.243, 6.198], [0.947, 9.241, 1.407], [5.772, 5.861, 1.908], [3.546, 10.35, 1.244], [8.757, 5.465, 1.928], [9.89, 7.893, 0.406], [3.965, 1.869, 0.787], [3.894, 4.769, 0.089]], "Si": [[4.436, 1.708, 2.487], [9.871, 11.094, 10.874], [7.758, 6.94, 5.24], [1.823, 10.693, 1.152], [2.964, 3.294, 0.217], [7.063, 4.762, 1.487], [0.949, 1.452, 9.9], [5.652, 10.191, 10.03], [7.289, 5.58, 9.529], [9.289, 4.786, 3.45], [10.079, 5.569, 6.133], [3.352, 3.159, 3.91], [1.558, 7.646, 0.99], [4.446, 6.205, 0.82], [4.246, 8.835, 1.137], [7.593, 11.181, 10.599], [3.94, 0.343, 11.147], [4.935, 4.638, 9.904], [1.341, 0.924, 3.832], [5.441, 5.693, 3.606], [5.532, 8.488, 4.107], [0.298, 2.117, 1.263], [0.297, 3.391, 4.694], [1.133, 4.858, 2.314], [0.452, 4.02, 7.915], [10.025, 6.364, 1.121], [10.999, 9.117, 0.044]]}}, "run_times": ["melt and quenches on learned NEPs in LAMMPS, and an anneal on PET-MAD-S 1.6, 6 runs (112 to 117 atoms): 3,114 to 5,223 s each on 4 vCPUs (AMD EPYC, Intel Xeon).", "r²SCAN+rVV10 relaxation in VASP, 6 runs (112 to 117 atoms): 473 to 1,758 s each on 16 vCPUs (AMD EPYC, Intel Xeon).", "r²SCAN response to a field in VASP, with no result, 3 runs: 85 to 118 s each on 16 vCPUs (AMD EPYC).", "r²SCAN+rVV10 elastic constants in VASP, 6 runs (112 to 117 atoms): 1,174 to 3,823 s each on 16 vCPUs (AMD EPYC).", "HSE06 levels in VASP, 4 runs (112 to 116 atoms): 110 to 753 s each on 16 vCPUs (AMD EPYC, Intel Xeon).", "r²SCAN optical spectrum in VASP, 4 runs (112 to 116 atoms): 414 to 563 s each on 16 vCPUs (AMD EPYC, Intel Xeon).", "r²SCAN response to a field in VASP (112 atoms): 1,799 s on 16 vCPUs (AMD EPYC).", "a step, with no result: 9,985 s on 16 vCPUs (AMD EPYC)."]}